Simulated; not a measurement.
{"material": "amorphous GaScO₃ on monolayer WSe₂", "family": "amorphous insulators on monolayer channels", "design": {"channel": "WSe2", "host": "Ga", "guest": "Sc", "share": 0.5, "nitrogen": 0}, "what": "one periodic stack of amorphous GaScO₃ and monolayer WSe₂, with two interfaces", "formula": "Ga27Sc27W12H8O85Se24", "method": "A stack is periodic, with one perfect trigonal prismatic sheet of 12 formula units between the two faces of a film of the insulator. The film was melted and quenched alone by the learned potential PET-MAD, with every mass set to 25 u, and four hydrogens on each face, which extra anions balance (two H₂O in an oxide). Restraints kept it within 21 Å, the anions apart, and each hydrogen on an anion near its face. That potential, with D3's dispersion, laid the sheet on the film and set the stack's height. Then r²SCAN+rVV10 relaxed its atoms for up to about eight steps at Γ, and r²SCAN at one other k-point lined up the sheet and the film's middle by the potentials at their atoms. The insulator's edges are medians over 6 cells of the glass alone, which PET-MAD quenched and r²SCAN relaxed. They are from PBE0 with 1/ε∞ of exact exchange, in one snapshot of PET-MAD's zero-point and 300 K vibrations. The sheet is cut from the 2H crystal, as r²SCAN+rVV10 relaxes that. Its edges are the free sheet's in HSE06, each moved as spin–orbit coupling moves r²SCAN's. The code is our DFT code, but for the crystal, the spin–orbit shifts and the glass's ε∞, which are VASP's.", "check_against_measurements": {"summary": "This method failed its check, against 20 barriers for holes by photoemission on MoS₂ and WS₂ of one or more layers. A change of insulator was 1.31 eV off (root mean square), where 0.5 was allowed and predicting no change gives 1.28. The values were 1.0 eV off, and the worst, one each of TiO₂ and ZnO, 2.5 eV. Three changes of channel on silica were 0.95 eV off, against 0.57. Six conduction edges by internal photoemission were from 0.4 eV too low to 1.4 eV too high. These figures are from before hydrogen was tethered to the anions in the melt. The channel's gap, which the barrier for electrons subtracts, is unchecked, as are the density, the permittivity and the bonds.", "properties": {}}, "caveats": ["The barriers rest on the dipoles of the film's faces, which the potential and the assumed amount of hydrogen set, and the standard errors leave that out. The potential feels no long-range field, and nothing keeps a film unpolarised. So a stack's barriers are for the film's middle, between faces whose own can differ by 2 eV. An insulator that is grown on a sheet may meet it quite differently, and its screening of the sheet's gap isn't included.", "A stack has a gap if r²SCAN gives it over 0.3 eV at its one k-point. The others are averaged in, and the mean is unsound if they are the majority.", "By our own rule, a cell is partly crystallised if its cations' strongest Bragg peak is over half a perfect crystal's. Glassy ones have 0.15 to 0.4 of it, and some lie between.", "The hybrid's gaps of these glasses can miss those of real films by about 2 eV either way. Silica's is 9.9 eV against a measured 8.9 (Afanas'ev and Stesmans, 2000).", "The quick quench leaves defects in some films, such as molecules of water, or silicon with under four anions."], "this_stack": {"electron_barrier_ev": 1.597, "hole_barrier_ev": 2.072, "r2scan_gap_at_one_k_point_ev": 2.271}, "mean_of_all_stacks": {"electron_barrier_ev": 1.047, "hole_barrier_ev": 2.621, "percent_with_a_gap": 100.0}, "partly_crystallised": false, "strongest_bragg_peak_of_the_cations": 0.335, "closest_pair_across_without_hydrogen": {"atoms": "Se–O", "angstrom": 2.93}, "hydrogens_on_no_anion": 0, "oxygens_with_two_or_more_hydrogens": 0, "quench_ps": 15.0, "structure_from_learned_potential": {"lattice_angstrom": [[11.424, 0.0, 0.0], [-5.712, 9.894, 0.0], [0.0, 0.0, 24.278]], "sites_fractional": [["W", 0.1587, 0.6747, 0.0774], ["Se", 0.828, 0.3425, 0.0105], ["Se", 0.8277, 0.343, 0.1475], ["W", 0.3286, 0.0125, 0.0783], ["Se", 0.9928, 0.6755, 0.0094], ["Se", 0.9948, 0.6758, 0.147], ["W", 0.1609, 0.178, 0.0798], ["Se", 0.8285, 0.8436, 0.01], ["Se", 0.8277, 0.842, 0.1467], ["W", 0.3272, 0.509, 0.0782], ["Se", 0.9944, 0.1761, 0.0109], ["Se", 0.9938, 0.1763, 0.1483], ["W", 0.4941, 0.8427, 0.0781], ["Se", 0.16, 0.5079, 0.0096], ["Se", 0.1618, 0.5112, 0.1469], ["W", 0.495, 0.3432, 0.0789], ["Se", 0.1604, 0.0114, 0.0121], ["Se", 0.1613, 0.01, 0.1474], ["W", 0.6618, 0.6754, 0.0781], ["Se", 0.3274, 0.3421, 0.0103], ["Se", 0.3291, 0.3448, 0.1477], ["W", 0.8282, 0.0098, 0.0791], ["Se", 0.4944, 0.676, 0.0097], ["Se", 0.495, 0.675, 0.1457], ["W", 0.6608, 0.1765, 0.079], ["Se", 0.3276, 0.8438, 0.0098], ["Se", 0.3231, 0.8432, 0.1445], ["W", 0.8276, 0.5093, 0.0788], ["Se", 0.4957, 0.1776, 0.0099], ["Se", 0.4943, 0.1766, 0.1475], ["W", 0.9938, 0.842, 0.0788], ["Se", 0.6616, 0.5086, 0.0098], ["Se", 0.6616, 0.5099, 0.1474], ["W", 0.9944, 0.3427, 0.0792], ["Se", 0.6617, 0.01, 0.0104], ["Se", 0.6603, 0.0089, 0.1468], ["Sc", 0.5998, 0.911, 0.6654], ["O", 0.36, 0.7659, 0.3408], ["O", 0.7831, 0.2694, 0.3756], ["O", 0.6552, 0.2313, 0.6783], ["O", 0.6597, 0.2905, 0.5734], ["O", 0.6549, 0.2756, 0.2867], ["O", 0.7348, 0.5426, 0.5012], ["Ga", 0.117, 0.2789, 0.3219], ["O", 0.6506, 0.2807, 0.7859], ["O", 0.2442, 0.8947, 0.785], ["Ga", 0.3072, 0.3435, 0.5557], ["O", 0.9481, 0.4069, 0.8656], ["Ga", 0.3144, 0.8354, 0.2796], ["O", 0.9431, 0.109, 0.8156], ["Sc", 0.8548, 0.6627, 0.4274], ["Sc", 0.1394, 0.9996, 0.586], ["O", 0.1788, 0.6998, 0.8924], ["O", 0.4295, 0.783, 0.6155], ["O", 0.8551, 0.6198, 0.276], ["O", 0.96, 0.5441, 0.3919], ["O", 0.1964, 0.4635, 0.3046], ["O", 0.3576, 0.0298, 0.6008], ["Ga", 0.5586, 0.6906, 0.7509], ["O", 0.5367, 0.259, 0.4441], ["Sc", 0.1244, 0.8097, 0.8503], ["O", 0.9674, 0.8089, 0.3726], ["O", 0.0177, 0.5442, 0.5081], ["Sc", 0.1199, 0.9412, 0.4372], ["O", 0.2384, 0.2398, 0.2813], ["O", 0.2131, 0.2821, 0.4868], ["O", 0.7678, 0.7009, 0.5865], ["Ga", 0.4041, 0.1112, 0.5301], ["O", 0.8856, 0.2873, 0.7698], ["O", 0.9654, 0.0067, 0.5572], ["Sc", 0.5858, 0.8276, 0.3102], ["Ga", 0.4623, 0.123, 0.663], ["O", 0.948, 0.1433, 0.3164], ["O", 0.1561, 0.0169, 0.6719], ["O", 0.2402, 0.3415, 0.3809], ["O", 0.6512, 0.8142, 0.5297], ["Sc", 0.9778, 0.1529, 0.6227], ["O", 0.7059, 0.0221, 0.7344], ["O", 0.9844, 0.0177, 0.4261], ["O", 0.4108, 0.2385, 0.6909], ["O", 0.9512, 0.3123, 0.643], ["O", 0.2189, 0.8207, 0.4247], ["Sc", 0.6375, 0.1538, 0.432], ["O", 0.9482, 0.6729, 0.8248], ["Sc", 0.6008, 0.6143, 0.5104], ["O", 0.0589, 0.9505, 0.2845], ["Ga", 0.8521, 0.7147, 0.7715], ["Ga", 0.344, 0.8412, 0.7421], ["Ga", 0.2966, 0.416, 0.7648], ["O", 0.6473, 0.0118, 0.5938], ["O", 0.0793, 0.7989, 0.5947], ["O", 0.7171, 0.9233, 0.3719], ["Ga", 0.7071, 0.1806, 0.7453], ["O", 0.4618, 0.4939, 0.4535], ["Sc", 0.8573, 0.4586, 0.7966], ["Sc", 0.044, 0.4422, 0.579], ["Sc", 0.978, 0.1438, 0.4822], ["Sc", 0.502, 0.8757, 0.5371], ["Ga", 0.5273, 0.1061, 0.3054], ["Sc", 0.1459, 0.5826, 0.3469], ["O", 0.0376, 0.1729, 0.7028], ["O", 0.4987, 0.8332, 0.4518], ["O", 0.1443, 0.9878, 0.8825], ["Sc", 0.5638, 0.3796, 0.7463], ["O", 0.16, 0.5925, 0.6338], ["Sc", 0.8043, 0.1963, 0.3055], ["Ga", 0.23, 0.0819, 0.3069], ["O", 0.4769, 0.5263, 0.5816], ["O", 0.1965, 0.7897, 0.6922], ["O", 0.5631, 0.6917, 0.6725], ["Ga", 0.1163, 0.8919, 0.7259], ["Sc", 0.7398, 0.1698, 0.5458], ["O", 0.3492, 0.0156, 0.2787], ["O", 0.1329, 0.7188, 0.2902], ["Sc", 0.874, 0.0027, 0.7439], ["Ga", 0.3921, 0.8656, 0.4047], ["O", 0.4939, 0.0399, 0.3774], ["Ga", 0.2247, 0.2009, 0.6898], ["O", 0.5173, 0.6293, 0.332], ["O", 0.9425, 0.2361, 0.5487], ["O", 0.435, 0.7945, 0.2438], ["O", 0.2941, 0.7793, 0.5308], ["O", 0.9899, 0.7738, 0.4851], ["Ga", 0.0041, 0.2927, 0.8311], ["O", 0.4407, 0.2919, 0.5341], ["Ga", 0.1757, 0.6842, 0.4765], ["O", 0.7409, 0.7934, 0.7679], ["Ga", 0.795, 0.8768, 0.5816], ["Sc", 0.3394, 0.5765, 0.6306], ["O", 0.7624, 0.0629, 0.4739], ["Sc", 0.7845, 0.4364, 0.3318], ["O", 0.4803, 0.5104, 0.7725], ["Ga", 0.6215, 0.5935, 0.6333], ["O", 0.7185, 0.5364, 0.3749], ["O", 0.529, 0.0623, 0.5071], ["Sc", 0.2604, 0.8046, 0.6109], ["O", 0.1949, 0.2091, 0.6077], ["O", 0.9796, 0.515, 0.7298], ["Sc", 0.3682, 0.2745, 0.4246], ["Ga", 0.2102, 0.4166, 0.4439], ["O", 0.2525, 0.0906, 0.3825], ["O", 0.2616, 0.4277, 0.6898], ["Ga", 0.0189, 0.6355, 0.6745], ["O", 0.0188, 0.9373, 0.7773], ["Sc", 0.9039, 0.9549, 0.349], ["O", 0.9479, 0.7403, 0.7049], ["O", 0.4685, 0.3752, 0.3556], ["O", 0.7731, 0.3142, 0.4829], ["O", 0.9017, 0.5237, 0.6151], ["O", 0.7024, 0.7229, 0.4375], ["Sc", 0.0484, 0.3827, 0.7139], ["Ga", 0.5731, 0.5599, 0.3896], ["Ga", 0.7331, 0.3867, 0.6365], ["Ga", 0.6833, 0.8819, 0.4464], ["O", 0.6322, 0.0275, 0.2855], ["O", 0.7322, 0.5307, 0.7733], ["O", 0.7645, 0.84, 0.2815], ["Ga", 0.9293, 0.4115, 0.444], ["O", 0.256, 0.2358, 0.7715], ["O", 0.1221, 0.261, 0.8818], ["O", 0.2273, 0.0355, 0.5066], ["Sc", 0.9194, 0.6604, 0.552], ["O", 0.1531, 0.4253, 0.7907], ["Sc", 0.3729, 0.4389, 0.3111], ["Ga", 0.6313, 0.3574, 0.5064], ["O", 0.0187, 0.3169, 0.4383], ["O", 0.2192, 0.579, 0.428], ["Ga", 0.0081, 0.7747, 0.3021], ["O", 0.2279, 0.458, 0.5661], ["O", 0.6479, 0.4709, 0.6683], ["O", 0.4657, 0.9806, 0.6973], ["O", 0.4312, 0.7467, 0.7507], ["O", 0.9406, 0.412, 0.2909], ["Sc", 0.1151, 0.1068, 0.826], ["O", 0.8128, 0.9575, 0.6499], ["H", 0.4812, 0.8533, 0.213], ["H", 0.7825, 0.6403, 0.278], ["H", 0.9677, 0.4457, 0.2539], ["H", 0.7996, 0.8559, 0.2445], ["H", 0.2647, 0.7059, 0.898], ["H", 0.1609, 0.0127, 0.921], ["H", 0.1978, 0.3413, 0.8965], ["H", 0.0232, 0.4852, 0.883]]}, "structure_after_r2scan": {"lattice_angstrom": [[11.424, 0.0, 0.0], [-5.712, 9.894, 0.0], [0.0, 0.0, 24.278]], "sites_fractional": [["W", 0.224, 0.7745, 0.0775], ["Se", 0.8916, 0.4423, 0.0092], ["Se", 0.8906, 0.4424, 0.147], ["W", 0.3919, 0.1107, 0.0774], ["Se", 0.0576, 0.775, 0.009], ["Se", 0.058, 0.7753, 0.1469], ["W", 0.2236, 0.2757, 0.079], ["Se", 0.8932, 0.9439, 0.0086], ["Se", 0.8916, 0.9419, 0.1463], ["W", 0.3912, 0.6087, 0.0783], ["Se", 0.0578, 0.2763, 0.0098], ["Se", 0.0568, 0.2751, 0.1479], ["W", 0.5592, 0.9428, 0.0774], ["Se", 0.2247, 0.6077, 0.0094], ["Se", 0.2238, 0.6083, 0.1468], ["W", 0.5582, 0.4421, 0.0779], ["Se", 0.2246, 0.1108, 0.0099], ["Se", 0.225, 0.1084, 0.1471], ["W", 0.7266, 0.7755, 0.0767], ["Se", 0.3901, 0.4416, 0.0098], ["Se", 0.3919, 0.4426, 0.1476], ["W", 0.8914, 0.1094, 0.078], ["Se", 0.5578, 0.7749, 0.0087], ["Se", 0.5624, 0.7756, 0.145], ["W", 0.7245, 0.2756, 0.078], ["Se", 0.391, 0.9419, 0.0086], ["Se", 0.3911, 0.9444, 0.1449], ["W", 0.8911, 0.6089, 0.078], ["Se", 0.559, 0.2765, 0.0087], ["Se", 0.5579, 0.2757, 0.1469], ["W", 0.0584, 0.9421, 0.078], ["Se", 0.7249, 0.6076, 0.0084], ["Se", 0.7249, 0.6095, 0.1464], ["W", 0.0577, 0.442, 0.0784], ["Se", 0.7255, 0.1097, 0.0089], ["Se", 0.725, 0.1096, 0.147], ["Sc", 0.5859, 0.8881, 0.6652], ["O", 0.3444, 0.7399, 0.3413], ["O", 0.7603, 0.2388, 0.374], ["O", 0.6409, 0.206, 0.6779], ["O", 0.6485, 0.2704, 0.5734], ["O", 0.6386, 0.2488, 0.2853], ["O", 0.7186, 0.5183, 0.5014], ["Ga", 0.1008, 0.2548, 0.3209], ["O", 0.638, 0.2594, 0.7853], ["O", 0.2294, 0.8702, 0.7864], ["Ga", 0.2919, 0.318, 0.5559], ["O", 0.9363, 0.3842, 0.8658], ["Ga", 0.2928, 0.8104, 0.2827], ["O", 0.9297, 0.0862, 0.8161], ["Sc", 0.8381, 0.6361, 0.4276], ["Sc", 0.126, 0.9755, 0.5869], ["O", 0.1622, 0.6649, 0.8899], ["O", 0.4159, 0.7586, 0.6157], ["O", 0.8378, 0.5936, 0.277], ["O", 0.9404, 0.5166, 0.3929], ["O", 0.1802, 0.4393, 0.3039], ["O", 0.342, 0.0057, 0.6008], ["Ga", 0.5435, 0.6667, 0.7512], ["O", 0.5154, 0.2307, 0.4454], ["Sc", 0.1117, 0.7842, 0.8524], ["O", 0.9492, 0.7841, 0.3731], ["O", 0.0028, 0.5199, 0.5092], ["Sc", 0.1026, 0.9162, 0.4375], ["O", 0.2224, 0.2166, 0.2809], ["O", 0.1982, 0.2578, 0.4867], ["O", 0.7534, 0.6768, 0.5866], ["Ga", 0.3883, 0.0872, 0.5296], ["O", 0.8727, 0.2641, 0.7703], ["O", 0.9512, 0.9824, 0.5572], ["Sc", 0.5687, 0.8024, 0.3086], ["Ga", 0.4472, 0.0992, 0.6632], ["O", 0.9316, 0.1186, 0.3164], ["O", 0.1429, 0.9935, 0.6728], ["O", 0.2225, 0.317, 0.3807], ["O", 0.6367, 0.7903, 0.5298], ["Sc", 0.9624, 0.1281, 0.6231], ["O", 0.692, 0.0004, 0.7343], ["O", 0.9652, 0.9915, 0.4266], ["O", 0.3971, 0.2154, 0.6916], ["O", 0.9387, 0.289, 0.644], ["O", 0.2034, 0.797, 0.425], ["Sc", 0.6209, 0.1278, 0.4318], ["O", 0.937, 0.6512, 0.8242], ["Sc", 0.585, 0.5906, 0.5104], ["O", 0.0409, 0.9262, 0.2846], ["Ga", 0.8386, 0.6934, 0.7722], ["Ga", 0.3289, 0.8175, 0.7428], ["Ga", 0.2823, 0.3909, 0.7656], ["O", 0.6305, 0.9883, 0.5936], ["O", 0.0648, 0.7737, 0.5956], ["O", 0.6977, 0.8981, 0.371], ["Ga", 0.6946, 0.1591, 0.7453], ["O", 0.4464, 0.4699, 0.4532], ["Sc", 0.8437, 0.4367, 0.7971], ["Sc", 0.0307, 0.4183, 0.5801], ["Sc", 0.9614, 0.1195, 0.4826], ["Sc", 0.4869, 0.8516, 0.5372], ["Ga", 0.51, 0.0805, 0.3052], ["Sc", 0.1246, 0.5533, 0.3471], ["O", 0.0211, 0.1467, 0.7029], ["O", 0.4834, 0.8091, 0.4523], ["O", 0.1288, 0.9615, 0.885], ["Sc", 0.5505, 0.3579, 0.7468], ["O", 0.1476, 0.5686, 0.6348], ["Sc", 0.7859, 0.1691, 0.3046], ["Ga", 0.2121, 0.0579, 0.3063], ["O", 0.4632, 0.5028, 0.5818], ["O", 0.1813, 0.7656, 0.693], ["O", 0.547, 0.6663, 0.6731], ["Ga", 0.102, 0.8685, 0.727], ["Sc", 0.7234, 0.1465, 0.5458], ["O", 0.3305, 0.9911, 0.2798], ["O", 0.1127, 0.6927, 0.2932], ["Sc", 0.8593, 0.9805, 0.7448], ["Ga", 0.3761, 0.8395, 0.4049], ["O", 0.477, 0.0134, 0.3772], ["Ga", 0.2102, 0.1781, 0.6902], ["O", 0.5026, 0.6058, 0.3314], ["O", 0.9257, 0.212, 0.5494], ["O", 0.4062, 0.7733, 0.2409], ["O", 0.2781, 0.7536, 0.5316], ["O", 0.975, 0.7468, 0.4852], ["Ga", 0.9913, 0.2697, 0.8318], ["O", 0.4258, 0.2676, 0.5366], ["Ga", 0.1601, 0.6614, 0.4769], ["O", 0.7256, 0.7704, 0.7678], ["Ga", 0.7808, 0.8526, 0.5812], ["Sc", 0.326, 0.552, 0.6312], ["O", 0.7463, 0.0382, 0.4739], ["Sc", 0.7652, 0.4083, 0.332], ["O", 0.4659, 0.4865, 0.7727], ["Ga", 0.6074, 0.5699, 0.6336], ["O", 0.6994, 0.5066, 0.3768], ["O", 0.5135, 0.0382, 0.5076], ["Sc", 0.2479, 0.7814, 0.6122], ["O", 0.1786, 0.1839, 0.6079], ["O", 0.9634, 0.4909, 0.7295], ["Sc", 0.3501, 0.2492, 0.4233], ["Ga", 0.194, 0.3919, 0.4436], ["O", 0.2326, 0.0659, 0.3821], ["O", 0.2474, 0.3998, 0.6901], ["Ga", 0.0038, 0.6136, 0.675], ["O", 0.0026, 0.9133, 0.7779], ["Sc", 0.8853, 0.9299, 0.3493], ["O", 0.9331, 0.718, 0.7054], ["O", 0.4511, 0.3515, 0.3549], ["O", 0.7553, 0.2894, 0.4817], ["O", 0.8882, 0.5002, 0.616], ["O", 0.6868, 0.6992, 0.4372], ["Sc", 0.0344, 0.3605, 0.7148], ["Ga", 0.5572, 0.5361, 0.3892], ["Ga", 0.7194, 0.363, 0.6373], ["Ga", 0.6677, 0.8577, 0.4459], ["O", 0.6121, 0.9995, 0.2838], ["O", 0.7184, 0.5093, 0.7746], ["O", 0.748, 0.814, 0.2804], ["Ga", 0.9166, 0.3911, 0.4473], ["O", 0.2391, 0.2105, 0.772], ["O", 0.1116, 0.2371, 0.8813], ["O", 0.211, 0.0105, 0.5068], ["Sc", 0.9039, 0.6359, 0.553], ["O", 0.1404, 0.4031, 0.7915], ["Sc", 0.3568, 0.4158, 0.3102], ["Ga", 0.6143, 0.333, 0.5065], ["O", 0.0019, 0.293, 0.4392], ["O", 0.2005, 0.5537, 0.428], ["Ga", 0.9886, 0.7502, 0.3024], ["O", 0.2133, 0.4324, 0.5669], ["O", 0.6351, 0.4483, 0.6689], ["O", 0.4486, 0.9546, 0.6965], ["O", 0.4175, 0.7241, 0.7517], ["O", 0.925, 0.3864, 0.2934], ["Sc", 0.1003, 0.0811, 0.8271], ["O", 0.7962, 0.9329, 0.6494], ["H", 0.4585, 0.8486, 0.2165], ["H", 0.7656, 0.615, 0.2753], ["H", 0.955, 0.4231, 0.2569], ["H", 0.7931, 0.8475, 0.2456], ["H", 0.2346, 0.6471, 0.8829], ["H", 0.1581, 0.9989, 0.9212], ["H", 0.1886, 0.3166, 0.896], ["H", 0.0119, 0.4655, 0.8818]]}, "definitions": "The barrier for holes is the channel's valence edge less the insulator's, and that for electrons is the insulator's conduction edge less the channel's. By our own rule, the glass's valence edge passes over one filled level for every 20 anions, which in oxides usually puts it 0.2 to 0.7 eV under the highest, and with nitrogen can put it further. Its conduction edge passes over up to as many empty levels that are spread over fewer than ten atoms.", "run_times": ["r²SCAN and HSE06 on the channel in our DFT code, 2 runs (3 to 12 atoms): 24 to 45 s each on 16 vCPUs (AMD EPYC, Intel Xeon).", "melt, quench and vibrations of the glass with PET-MAD, 6 runs (115 atoms): 1,742 to 2,979 s each on 4 vCPUs (AMD EPYC, Intel Xeon).", "r²SCAN relaxation of the glass in our DFT code, 6 runs (115 atoms): 110 to 466 s each on 16 vCPUs (AMD EPYC, Intel Xeon).", "levels of the glass in our DFT code, once with HSE06 and twice with dielectric-dependent PBE0, 6 runs (115 atoms): 327 to 579 s each on 16 vCPUs (AMD EPYC).", "melt and quench of the film with PET-MAD, 16 runs (147 atoms): 1,223 to 2,974 s each on 4 vCPUs (AMD EPYC, Intel Xeon).", "relaxation of the sheet on the film with PET-MAD and D3, 16 runs (183 atoms): 375 to 988 s each on 4 vCPUs (AMD EPYC, Intel Xeon).", "r²SCAN+rVV10 relaxation of the stack in our DFT code, 16 runs (183 atoms): 73 to 356 s each on 16 vCPUs (AMD EPYC, Intel Xeon)."]}